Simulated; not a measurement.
{"formula": "SrAl12O19", "space_group": "P6_3mc", "property": "refractive index and optical absorption", "method": {"name": "r²SCAN by independent particles, moved to HSE06's gap, without excitons, local fields, phonons or spin–orbit coupling", "program": "dft", "known_error": "In our tests on 54 crystals with direct gaps over 1.2 eV, it missed the refractive index measured below the gap by 3% on average, while Abbe numbers were about a quarter too high, and absorption near the edge was often only half the measured."}, "notes": ["The onsets share the error of HSE06's gap. In our tests on 19 crystals other than halides to which it gave over 6 eV, HSE06 missed the measured gap, mostly an edge of absorption, by 0.65 eV on average, and was usually too narrow.", "The remaining notes are on the crystal's structure and ground state.", "The gap in r²SCAN is typically 20 to 30% too narrow, by our tests."], "values": {"refractive_index_at_long_wavelengths": 1.71, "electronic_permittivity": 2.93, "refractive_index_at_589_nm": 1.73, "refractive_index_at_589_nm_by_polarisation": {"across c": 1.73, "along c": 1.72}, "birefringence_at_long_wavelengths": 0.007, "birefringence_at_589_nm": 0.007, "abbe_number": 81, "onset_of_direct_absorption_at_1_per_μm_eV": 7.0, "onset_above_band_gap_eV": 0.46, "onset_of_direct_absorption_at_10_per_μm_eV": 8.37, "direct_absorption_at_589_nm_per_μm": 0, "efficiency_of_an_ideal_solar_cell_0.5_μm_thick_by_direct_absorption_percent": 0.0}, "measured": ["Measured on SrAl12O19 (P63/mmc): refractive index 1.694 (at 589 nm, along c).", "Measured on SrAl12O19 (P63/mmc): refractive index 1.702 (at 589 nm, in the basal plane).", "Measured on SrAl12O19 (P63/mmc): refractive index 1.702 (at 589 nm, middle principal value).", "Measured on SrAl12O19 (P63/mmc): refractive index 1.694 (at 589 nm, least principal value)."], "structure": {"cell": {"a": 5.567, "c": 22.023}, "sites": [["Sr", "2b", "1/3", "2/3", 0.0002], ["Al", "2a", 0, 0, 0.0132], ["Al", "2a", 0, 0, 0.2527], ["Al", "2b", "1/3", "2/3", 0.2807], ["Al", "2b", "1/3", "2/3", 0.4433], ["Al", "2b", "1/3", "2/3", 0.5621], ["Al", "2b", "1/3", "2/3", 0.7245], ["Al", "6c", 0.1676, 0.8324, 0.8612], ["Al", "6c", 0.1693, 0.8307, 0.1445], ["O", "2a", 0, 0, 0.1027], ["O", "2a", 0, 0, 0.3989], ["O", "2b", "1/3", "2/3", 0.1981], ["O", "2b", "1/3", "2/3", 0.8068], ["O", "6c", 0.1546, 0.8454, 0.7001], ["O", "6c", 0.1555, 0.8445, 0.3035], ["O", "6c", 0.1809, 0.8191, 0.5036], ["O", "6c", 0.4976, 0.5024, 0.1047], ["O", "6c", 0.4979, 0.5021, 0.9007]], "relaxed_in": "r²SCAN", "starting_structure": "a calculated one from the Alexandria database"}, "ground_state": {"method": "r²SCAN", "program": "dft", "energy_above_hull_meV_per_atom": 0, "magnetic_order": "none"}, "notes_on_the_results": {"notes": ["Every transition is moved up by 0.99 eV, which makes the least direct gap 6.54 eV, as in HSE06. That is also its band gap.", "The transition across r²SCAN's least direct gap, at Γ, is forbidden or nearly so: its Kane energy 2|p|²/m is under 0.01 eV. The first transition at that point whose mean Kane energy is 1 eV or more lies 0.42 eV higher.", "Direct absorption that is under 1 per μm, but can still matter in a thick piece, begins at the least direct gap of 6.54 eV.", "Some polarisation reaches 1 per μm at 6.96 eV, and at 7.24 eV all of them do, a spread of 0.28 eV. By axis, it is first reached at 7.24 eV across c and 6.96 eV along c.", "Up to 14 eV, the mean ε₂, smoothed, has peaks of 2.4 at 10.1 eV and 2.4 at 10.7 eV."]}, "run_times": {"this_property": ["HSE06 single point with band energies (64 atoms, 16 k-points, bands at 4 k-points): 1.9 min on 16 vCPUs (AMD EPYC).", "r²SCAN single point with independent-particle optics, 2 runs (64 atoms, 50 k-points): 29 s (1 k-point for the optics, 118 empty bands) and 15 min (167 empty bands) on 16 vCPUs (AMD EPYC).", "Together these used 4.6 vCPU-hours."]}}